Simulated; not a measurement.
{"formula": "ScUSe3", "space_group": "Cmcm", "property": "electric field gradients and quadrupole couplings", "method": {"name": "r²SCAN", "program": "dft", "known_error": "In our tests on 74 crystals, none a known magnet or with a U, 83 quadrupole couplings lay typically 10% from the measured ones, but small ones can be far off, and in four salts with nearly degenerate d orbitals Fe's Mössbauer splittings were mostly 1.6 to 3 times too large."}, "notes": ["The gradients are for atoms at rest. Vzz is the tensor's principal value of largest size. A coupling is the size of eQVzz/h, for the isotope's tabulated quadrupole moment Q (Stone, IAEA, INDC(NDS)-0833, 2021). A site's number counts its element's sites in the structure's order.", "Spin–orbit coupling is left out, which can move the gradients at and beside U. In our tests it moved some heavy elements' by next to nothing, and Bi's in Bi₂Se₃ by over half.", "The gradients are those of the magnetic state, whose order, uneven filling of the orbitals or slight distortion can give a site a gradient or an asymmetry that the structure's symmetry forbids. Where it makes a site's atoms differ, the largest is given. An NQR line leaves out the hyperfine field of that order, which would split it.", "The remaining notes are on the crystal's structure and ground state.", "A partly filled 5f shell has several states in r²SCAN, and a calculation can end in one that is up to 0.1 eV per atom above the lowest, with another gap and another ranking of the magnetic orders.", "The ground state's moments on uranium are the spins alone, without the orbital moments that spin–orbit coupling brings. The real moments on uranium, and their order, may be quite different, or they may vanish.", "r²SCAN puts the filled 5f levels of uranium too high and the empty ones too low, which can close a gap.", "The ground state's band edges weren't searched for again with spin–orbit coupling, so its gap with that may be too wide. The ground state's two gaps alone don't show whether spin–orbit coupling has inverted the bands.", "r²SCAN can give a metal moments that are too large, or that the real one lacks, and can choose the wrong order."], "caution": "Some of these results are doubtful; see the notes after them.", "values": {"sites": {"Sc": {"Vzz_1e21_V_per_m2": -1.12, "asymmetry": 0.12, "Vzz_axis": "towards a neighbouring Se", "isotope": "45Sc", "quadrupole_coupling_size_MHz": 5.98, "highest_NQR_line_MHz": 1.28}, "U": {"Vzz_1e21_V_per_m2": null}, "Se1": {"Vzz_1e21_V_per_m2": 3.42, "asymmetry": 0.72}, "Se2": {"Vzz_1e21_V_per_m2": -4.78, "asymmetry": 0.22}}}, "structure": {"cell": {"a": 3.924, "b": 12.783, "c": 9.696}, "sites": [["Sc", "4a", 0, 0, 0], ["U", "4c", 0, 0.2519, 0.25], ["Se", "4c", 0, 0.9204, 0.25], ["Se", "8f", 0, 0.3588, 0.5592]], "relaxed_in": "r²SCAN", "starting_structure": "a calculated one from the Open Quantum Materials Database"}, "ground_state": {"method": "r²SCAN", "program": "dft", "energy_above_hull_meV_per_atom": 0, "magnetic_order": "antiferromagnetic"}, "notes_on_the_results": {"notes": ["In 10²¹ V/m², Vzz comes out as +13.7 (asymmetry 0.72) at U. That isn't given as a value, since the f shell may be partly filled, and this calculation can't be relied on for which of its orbitals are filled.", "Among the atoms of Sc, Vzz lies along 2 different directions.", "At Se1 and Se2, a coarser mesh of k-points may change the gradient by up to a quarter, or by 0.04 × 10²¹ V/m² where it is small.", "The remaining notes are on the crystal's structure and ground state.", "The ground state's bands, in r²SCAN, touch or overlap only slightly, and that functional can close a real gap."]}, "run_times": {"this_property": ["r²SCAN single point with electric field gradients, 2 runs (20 atoms, spin-polarised): 54 s (180 k-points) and 1.7 min (400 k-points) on 16 vCPUs (Intel Xeon)."]}}